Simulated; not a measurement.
{"formula": "Ni2IrPt", "space_group": "R-3m", "property": "altermagnetism and spin splitting", "method": {"name": "r²SCAN", "program": "dft", "known_error": "Its classing of a given order agreed with a second analysis for all 137 antiferromagnets in our tests, so it is as sure as the calculated order and structure."}, "notes": ["The values leave out spin–orbit coupling.", "The remaining notes are on the crystal's structure and ground state.", "r²SCAN can give a metal moments that are too large, or that the real one lacks, and can choose the wrong order."], "values": {"is_altermagnet": false, "largest_spin_moment_within_a_sphere_μB": 0.84}, "structure": {"cell": {"a": 2.679, "c": 25.097}, "sites": [["Ni", "6c", 0, 0, 0.2516], ["Ir", "3a", 0, 0, 0], ["Pt", "3b", 0, 0, 0.5]], "relaxed_in": "r²SCAN", "starting_structure": "a calculated one from the Alexandria database"}, "ground_state": {"method": "r²SCAN", "program": "dft", "energy_above_hull_meV_per_atom": 40, "magnetic_order": "antiferromagnetic"}, "notes_on_the_results": {"notes": ["In the calculated order, spins are parallel out to 2.68 Å, and opposed in all of the Ni–Ni pairs at 4.38 Å and in none at 4.54 Å. The real crystal's pattern can be another.", "It isn't an altermagnet, since a translation takes one spin's atoms to the other's, which makes the two spins' bands the same at every k-point. None of the orders that were searched is one."]}}